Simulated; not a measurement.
{"formula": "BaLaCl5", "space_group": "C2/c", "property": "refractive index and optical absorption", "method": {"name": "r²SCAN+rVV10 by independent particles, moved to HSE06's gap, without excitons, local fields, phonons or spin–orbit coupling", "program": "dft", "known_error": "In our tests on 54 crystals with direct gaps over 1.2 eV, it missed the refractive index measured below the gap by 3% on average, while Abbe numbers were about a quarter too high, and absorption near the edge was often only half the measured."}, "notes": ["r²SCAN+rVV10 misplaces the f levels of La, so the transitions from or to them are unreliable.", "The onsets rest on HSE06's gap, which is too narrow in such halides, and leave out excitons, which lower a real edge and so take back part of that error. In our tests on five, that gap lay from 1.5 eV under the measured edge of absorption to 0.3 above it.", "The remaining notes are on the crystal's structure and ground state.", "The gap of a halide in r²SCAN+rVV10 is typically 25 to 35% too narrow, by our tests."], "caution": "Some of these results are doubtful; see the notes after them.", "structure": {"cell": {"a": 5.559, "b": 19.661, "c": 6.95, "beta": 92.97}, "sites": [["Ba", "4e", 0, 0.1747, 0.25], ["La", "4e", 0, 0.4213, 0.25], ["Cl", "4e", 0, 0.8691, 0.25], ["Cl", "8f", 0.0063, 0.3074, 0.9918], ["Cl", "8f", 0.2484, 0.464, 0.6049]], "relaxed_in": "r²SCAN+rVV10", "starting_structure": "a calculated one from the Alexandria database"}, "values": {"refractive_index_at_long_wavelengths": 1.84, "electronic_permittivity": 3.38, "refractive_index_at_589_nm": 1.87, "refractive_index_at_589_nm_by_polarisation": {"at 42° from c": 1.84, "along b": 1.88, "at 45° from a": 1.88}, "birefringence_at_long_wavelengths": 0.041, "birefringence_at_589_nm": 0.044, "abbe_number": 41, "onset_of_direct_absorption_at_1_per_μm_eV": 5.75, "onset_above_band_gap_eV": 0.25, "onset_of_direct_absorption_at_10_per_μm_eV": 6.01, "direct_absorption_at_589_nm_per_μm": 0, "efficiency_of_an_ideal_solar_cell_0.5_μm_thick_by_direct_absorption_percent": 0.0}, "ground_state": {"method": "r²SCAN+rVV10", "program": "dft", "energy_above_hull_meV_per_atom": 10, "magnetic_order": "none"}, "notes_on_the_results": {"notes": ["Every transition is moved up by 1.14 eV, which makes the least direct gap 5.63 eV, as in HSE06. The band gap in HSE06 is 5.50 eV, and without phonons nothing is absorbed between the two.", "The transition across r²SCAN+rVV10's least direct gap, at Γ, is weak: its Kane energy 2|p|²/m is 0.08 eV, as a mean over polarisations. That is summed over the 3 transitions within about 0.03 eV of the lowest. The first transition at that point whose mean Kane energy is 1 eV or more lies 1.65 eV higher.", "The polarisations' onsets lie close together: their spread, from where one reaches 1 per μm to where all do, is 0.08 eV.", "Up to 13 eV, the mean ε₂, smoothed by 0.1 eV, has peaks of 1.7 at 6.4 eV, 6.7 at 8.9 eV and 2.7 at 12.3 eV.", "Spin–orbit coupling, which is left out, narrows the band gap by 0.07 eV, and may move the onsets by as much.", "The remaining notes are on the crystal's structure and ground state.", "Learned potentials relaxed some other structures of this formula and put them higher, and DFT didn't calculate them, so one may still be lower."]}, "run_times": {"this_property": ["HSE06 single point with band energies (14 atoms, 15 k-points, bands at 7 k-points): 11 s on 16 vCPUs (AMD EPYC).", "r²SCAN+rVV10 single point with independent-particle optics (14 atoms, 48 k-points, 158 bands, k·p interpolation between the k-points): 67 s on 4 vCPUs (AMD EPYC).", "r²SCAN+rVV10 single point with independent-particle optics (14 atoms, 48 k-points, 1 k-point for the optics, 68 empty bands): 36 s on 4 vCPUs (AMD EPYC).", "Together these used 9.8 vCPU-minutes."]}}